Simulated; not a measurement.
{"formula": "ZrPd2Ag", "space_group": "Pmmn", "property": "relaxed structure and formation energy", "method": {"name": "r²SCAN", "program": "dft", "known_error": "On alloys and other crystals with few anions or none in our tests, it missed measured formation enthalpies by 0.05 eV per atom and volumes by 1.5% on average. Its competing phases and elements may have used any of our builds. Put on one zero, their energies agreed within 0.13 meV per atom in nine of ten, but about one magnetic run in fifty ended in another state."}, "notes": ["A learned potential took the relaxation's first steps, and DFT finished it. No distortion of lower symmetry was looked for, except any that an order of spins or orbitals brings, so the crystal may be unstable against one.", "The hull is built from a list of measured and predicted phases of these elements, in the same method. Most of those were relaxed by a learned potential and then loosely by DFT, which in a few left the potential's cell as it was.", "In our tests the cohesive energies of 22 transition metals missed by 0.4 eV per atom on average, and a compound carries its elements' errors in proportion.", "The states at the Fermi level are averaged over about 0.1 eV.", "The formation energy is relative to ω-Zr (lower in r²SCAN than its usual form), fcc Pd (ferromagnetic in r²SCAN, unlike the real metal; the moments lower that metal by about 10 meV per Pd atom) and fcc Ag.", "Our list of phases has no other structure of this formula, so none was compared."], "values": {"formation_energy_eV_per_atom": -0.565, "energy_above_hull_meV_per_atom": 42, "cohesive_energy_eV_per_atom": 4.76, "band_gap_eV": 0.0, "states_at_fermi_level_per_eV_per_atom": 0.42, "unenhanced_sommerfeld_coefficient_mJ_per_K2_per_mol_of_atoms": 0.99, "density_g_per_cm3": 10.2, "volume_Å3_per_atom": 16.76, "magnetic_order": "none", "dimensions_of_bonding": 3, "is_polar": false, "nearest_neighbours_Å": {"Pd–Ag": 2.81, "Zr–Pd": 2.83}, "neighbours": {"Zr": "8 Pd (2 at 2.83, 4 at 2.86 and 2 at 2.87 Å) and 4 Ag (2 at 2.88 and 2 at 2.96 Å) [anticuboctahedron]", "Pd": "4 Ag (1 at 2.81, 2 at 2.85 and 1 at 2.89 Å), 4 Zr (1 at 2.83, 2 at 2.86 and 1 at 2.87 Å) and 4 Pd (2 at 2.88 and 2 at 2.95 Å) [anticuboctahedron]", "Ag": "8 Pd (2 at 2.81, 4 at 2.85 and 2 at 2.89 Å) and 4 Zr (2 at 2.88 and 2 at 2.96 Å) [anticuboctahedron]"}, "lowest_mixture_of_other_formulas": [{"formula": "Zr2Pd3Ag", "space_group": "P4mm", "share_of_atoms": 0.5, "formation_energy_eV_per_atom": -0.649, "structure_is_from": "OQMD"}, {"formula": "ZrPd3", "space_group": "P6_3/mmc", "share_of_atoms": 0.333, "formation_energy_eV_per_atom": -0.847, "structure_is_from": "the Materials Project"}, {"formula": "Ag", "share_of_atoms": 0.167}], "energy_above_that_mixture_meV_per_atom": 42}, "structure": {"origin_choice": 2, "cell": {"a": 4.732, "b": 5.759, "c": 4.92}, "sites": [["Zr", "2a", 0.25, 0.25, 0.1729], ["Pd", "4e", 0.25, 0.5002, 0.6783], ["Ag", "2b", 0.25, 0.75, 0.1878]], "relaxed_in": "r²SCAN", "before_relaxation": {"source": "a calculated one from the Alexandria database", "space_group": "Pmmn", "origin_choice": 2, "cell": {"a": 4.764, "b": 5.808, "c": 4.98}, "sites": [["Zr", "2a", 0.25, 0.25, 0.1734], ["Pd", "4e", 0.25, 0.5004, 0.6772], ["Ag", "2b", 0.25, 0.75, 0.1856]]}}, "notes_on_the_results": {"notes": ["No lower state came from starting with parallel or opposed spins."]}, "run_times": {"relaxation_and_ground_state": ["The learned potential PET-MAD, first guess at the structure, which DFT may not use (8 atoms): 12 s on 4 vCPUs (AMD EPYC).", "r²SCAN single point, 9 runs (8 atoms): from 9 s (240 k-points, light settings) to 24 s (240 k-points, spin-polarised, light settings) on 4 vCPUs (AMD EPYC), summing to 2.2 min.", "r²SCAN single point, 4 runs (16 atoms, spin-polarised, light settings): from 10 s to 14 s (both of those: 120 k-points) on 16 vCPUs (AMD EPYC), summing to 47 s.", "r²SCAN relaxation, 2 runs (8 atoms): 10 s (300 k-points, 5 steps) and 10 s (672 k-points, 4 steps) on 16 vCPUs (AMD EPYC).", "r²SCAN single point with band energies (8 atoms, 336 k-points, bands at 300 k-points): 9 s on 16 vCPUs (AMD EPYC).", "Together these used 30 vCPU-minutes."]}}